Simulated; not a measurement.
{"formula": "HfMo3", "space_group": "Immm", "property": "plasma frequency and Fermi velocity", "method": {"name": "r²SCAN", "program": "The DFT code and BoltzTraP2 26.3.1", "known_error": "In our tests on 28 metals, its plasma frequencies missed the measured ones by 13% in the median and were mostly too high, most of all in the magnets Fe and FeSn, at 1.7 and 2.6 times the measured."}, "notes": ["BoltzTraP2 interpolated the bands from 1178 irreducible k-points. The sums over the Fermi surface are at 300 K, without spin–orbit coupling. The plasma frequency is Drude's, unscreened. All electrons are taken to have one mean free path λ, which isn't calculated. Correlations that make electrons heavier are left out."], "structure": {"cell": {"a": 3.228, "b": 4.551, "c": 9.124}, "sites": [["Hf", "2a", 0, 0, 0], ["Mo", "2c", 0.5, 0.5, 0], ["Mo", "4j", 0.5, 0, 0.2608]], "relaxed_in": "r²SCAN", "starting_structure": "a calculated one from the Alexandria database"}, "values": {"plasma_frequency_eV": 5.97, "rms_fermi_velocity_1e5_m_per_s": 6.22, "resistivity_times_mean_free_path_1e-16_ohm_m2": 9.43, "lowest_plasma_frequency_eV": 5.1, "highest_plasma_frequency_eV": 6.5, "resistivity_times_mean_free_path_along_best_axis_1e-16_ohm_m2": 8.05, "resistivity_times_mean_free_path_along_worst_axis_1e-16_ohm_m2": 12.4}, "ground_state": {"method": "r²SCAN", "program": "dft", "energy_above_hull_meV_per_atom": 69, "magnetic_order": "none"}, "notes_on_the_results": {"notes": ["The plasma frequency is 6.50 eV along a, 6.20 along b and 5.10 along c, with a root mean square of 5.97. On their own k-mesh, these sums have 0.59 states per eV and atom at the Fermi level.", "The resistivity times λ is 8.05 × 10⁻¹⁶ Ω m² along a, 8.84 along b and 12.4 along c, with a harmonic mean of 9.43."]}, "run_times": {"this_property": ["r²SCAN single point with band energies, 4 runs (4 atoms, 648 k-points): from 11 s (bands at 188 k-points) to 15 s (bands at 454 k-points) on 4 vCPUs (AMD EPYC), summing to 53 s.", "r²SCAN single point with band energies (4 atoms, 648 k-points, bands at 1,178 k-points): 10 s on 16 vCPUs (AMD EPYC).", "BoltzTraP2, band interpolation and Boltzmann transport, 3 runs (4 atoms, 5 bands): from 13 s (454 irreducible k-points) to 20 s (1,178 irreducible k-points) on 4 vCPUs (AMD EPYC), summing to 48 s.", "Together these used 9.4 vCPU-minutes."]}}